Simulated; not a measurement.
{"formula": "AgCuCr2O4", "space_group": "P-6m2", "property": "Bader charges", "method": {"name": "r²SCAN+U (U = 1 eV on Cr), with Bader's analysis of the density", "program": "our DFT code", "known_error": "In our tests on over 100 crystals, our DFT code's and VASP's mean charges of an element differed by 0.01 e in the median, and by about 0.3 e at most, in perchlorates, where our DFT code's match a calculation with all the electrons."}, "notes": ["A Bader charge is not an oxidation state: in a salt it's usually smaller, and in an alloy it also counts how the atoms share the space.", "Our own script averages the atoms' charges, and gives any maximum of the density on a bond between two like atoms of a non-metal or metalloid to those atoms.", "The remaining notes are on the crystal's structure and ground state.", "In our tests on oxides, the gap in r²SCAN with a U missed measured ones by 0.5 eV on average, and was about as often too wide as too narrow.", "r²SCAN+U can choose the wrong magnetic order, or give one to a crystal that really has none."], "caution": "The crystal's structure or ground state is in some doubt; see the notes after the results.", "structure": {"cell": {"a": 2.978, "c": 11.902}, "sites": [["Ag", "1a", 0, 0, 0], ["Cu", "1d", "1/3", "2/3", 0.5], ["Cr", "2i", "2/3", "1/3", 0.2608], ["O", "2g", 0, 0, 0.1763], ["O", "2h", "1/3", "2/3", 0.3457]], "relaxed_in": "r²SCAN+U (U = 1 eV on Cr)", "starting_structure": "a calculated one from the Open Quantum Materials Database"}, "values": {"mean_charges_e": {"Ag": 0.52, "Cu": 0.6, "Cr": 1.86, "O": -1.21}, "mean_basin_volumes_Å3": {"Ag": 17.7, "Cu": 14.2, "Cr": 7.7, "O": 11.1}}, "ground_state": {"method": "r²SCAN+U", "program": "our DFT code", "energy_above_hull_meV_per_atom": 0, "magnetic_order": "antiferromagnetic"}, "notes_on_the_results": {"notes": ["The remaining notes are on the crystal's structure and ground state.", "In its magnetic order, a distortion strains the crystal by up to 0.3% and shifts atoms by up to 0.01 Å, which is averaged out in the structure that is given."]}, "run_times": {"this_property": ["Our DFT code, r²SCAN+U single point with Bader charges (32 atoms, 192 k-points, spin-polarised): 2.9 min on 16 vCPUs (AMD EPYC)."]}}